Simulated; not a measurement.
{"series": "dissociative adsorption, as the crystal changes (reaction: Si(SiH₃)₄(g) → Si(SiH₃)₃* + SiH₃*; face: (111)-2×2 with adatoms; cover of the other sites: none; site: an adatom and the nearest rest atom)", "what_changes": "the crystal", "about": "These values are gathered from the members' own records, and the series may have further members that aren't given here. A pair of members is compared in the methods that have both. The methods disagree on it if two put it in opposite orders, each by more than any stated margin, and it's otherwise too close to tell if one is within that margin. Signs are counted likewise. A percentage is null where the mean size is within the margin. Agreement between methods doesn't show that they're right.", "quantities": [{"quantity": "the barrier from the lowest earlier minimum on the surface to the saddle, in eV", "methods_and_checks": ["Plane-wave PAW DFT on slabs in the DFT code, with no zero-point terms. A learned potential proposed the structures, r²SCAN+rVV10 converged them, and any other method is a single point on those. This sort of step missed our check against measurements. Against 3 measured activation energies of hydrides' and HCl's sticking on Si(001) and Ge(001), with zero-point terms added and the lowest of our mechanisms for each, r²SCAN+rVV10 was off by 0.33 eV on average (98% of their mean size), and too low in each. On the same structures the error was 0.26 eV (77%) in HSE06-D3(BJ), 0.21 eV (62%) in rev-vdW-DF2, 0.19 eV (57%) in RPBE. An apparent activation energy of sticking is only a rough measure of the saddle's energy from the gas. RPBE has no dispersion term, so can put a state that dispersion binds, as it does a large adsorbed molecule, far too high. The methods' agreement is therefore also counted without it."], "members": [{"member": "Ge, at an adatom and the nearest rest atom (bare Ge and bare Ge)", "note": "Its reaction energy is for the product in which Si(SiH₃)₃ goes to the Ge rest atom and SiH₃ to the Ge adatom, and its other values are for a path on which Si(SiH₃)₃ goes to the Ge adatom and SiH₃ to the Ge rest atom.", "r²SCAN+rVV10": 0.51, "HSE06-D3(BJ)": 0.57, "rev-vdW-DF2": 0.64, "RPBE": 0.66}, {"member": "Si, at an adatom and the nearest rest atom (bare Si and bare Si)", "note": "Its reaction energy is for the product in which Si(SiH₃)₃ goes to the Si rest atom and SiH₃ to the Si adatom, and its other values are for a path on which Si(SiH₃)₃ goes to the Si adatom and SiH₃ to the Si rest atom.", "r²SCAN+rVV10": 0.19, "HSE06-D3(BJ)": 0.17, "rev-vdW-DF2": 0.27, "RPBE": 0.36}], "agreement": {"margin": 0.03, "all methods but RPBE": {"on_each_member's_sign": {"agree": 2, "disagree": 0}, "on_each_pair's_order": {"agree": 1, "disagree": 0}}, "all methods": {"on_each_member's_sign": {"agree": 2, "disagree": 0}, "on_each_pair's_order": {"agree": 1, "disagree": 0}}, "HSE06-D3(BJ) against r²SCAN+rVV10": {"on_each_member's_sign": {"agree": 2, "disagree": 0}, "on_each_pair's_order": {"agree": 1, "disagree": 0}, "mean_difference": 0.02, "mean_absolute_difference_as_percent_of_the_mean_size": 11.4, "mean_absolute_difference_in_changes_between_members_as_percent_of_their_mean_size": 25.0}, "rev-vdW-DF2 against r²SCAN+rVV10": {"on_each_member's_sign": {"agree": 2, "disagree": 0}, "on_each_pair's_order": {"agree": 1, "disagree": 0}, "mean_difference": 0.105, "mean_absolute_difference_as_percent_of_the_mean_size": 30.0, "mean_absolute_difference_in_changes_between_members_as_percent_of_their_mean_size": 15.6}, "RPBE against r²SCAN+rVV10": {"on_each_member's_sign": {"agree": 2, "disagree": 0}, "on_each_pair's_order": {"agree": 1, "disagree": 0}, "mean_difference": 0.16, "mean_absolute_difference_as_percent_of_the_mean_size": 45.7, "mean_absolute_difference_in_changes_between_members_as_percent_of_their_mean_size": 6.2}}}, {"quantity": "the largest rise on the whole way from the reactants to the products, any desorption included, in eV", "methods_and_checks": ["Plane-wave PAW DFT on slabs in the DFT code, with no zero-point terms. A learned potential proposed the structures, r²SCAN+rVV10 converged them, and any other method is a single point on those. This sort of step missed our check against measurements. Against 3 measured activation energies of hydrides' and HCl's sticking on Si(001) and Ge(001), with zero-point terms added and the lowest of our mechanisms for each, r²SCAN+rVV10 was off by 0.33 eV on average (98% of their mean size), and too low in each. On the same structures the error was 0.26 eV (77%) in HSE06-D3(BJ), 0.21 eV (62%) in rev-vdW-DF2, 0.19 eV (57%) in RPBE. An apparent activation energy of sticking is only a rough measure of the saddle's energy from the gas. RPBE has no dispersion term, so can put a state that dispersion binds, as it does a large adsorbed molecule, far too high. The methods' agreement is therefore also counted without it."], "members": [{"member": "Ge, at an adatom and the nearest rest atom (bare Ge and bare Ge)", "note": "Its reaction energy is for the product in which Si(SiH₃)₃ goes to the Ge rest atom and SiH₃ to the Ge adatom, and its other values are for a path on which Si(SiH₃)₃ goes to the Ge adatom and SiH₃ to the Ge rest atom.", "r²SCAN+rVV10": 0.51, "HSE06-D3(BJ)": 0.57, "rev-vdW-DF2": 0.64, "RPBE": 1.05}, {"member": "Si, at an adatom and the nearest rest atom (bare Si and bare Si)", "note": "Its reaction energy is for the product in which Si(SiH₃)₃ goes to the Si rest atom and SiH₃ to the Si adatom, and its other values are for a path on which Si(SiH₃)₃ goes to the Si adatom and SiH₃ to the Si rest atom.", "r²SCAN+rVV10": 0.19, "HSE06-D3(BJ)": 0.17, "rev-vdW-DF2": 0.27, "RPBE": 0.71}], "agreement": {"margin": 0.03, "all methods but RPBE": {"on_each_member's_sign": {"agree": 2, "disagree": 0}, "on_each_pair's_order": {"agree": 1, "disagree": 0}}, "all methods": {"on_each_member's_sign": {"agree": 2, "disagree": 0}, "on_each_pair's_order": {"agree": 1, "disagree": 0}}, "HSE06-D3(BJ) against r²SCAN+rVV10": {"on_each_member's_sign": {"agree": 2, "disagree": 0}, "on_each_pair's_order": {"agree": 1, "disagree": 0}, "mean_difference": 0.02, "mean_absolute_difference_as_percent_of_the_mean_size": 11.4, "mean_absolute_difference_in_changes_between_members_as_percent_of_their_mean_size": 25.0}, "rev-vdW-DF2 against r²SCAN+rVV10": {"on_each_member's_sign": {"agree": 2, "disagree": 0}, "on_each_pair's_order": {"agree": 1, "disagree": 0}, "mean_difference": 0.105, "mean_absolute_difference_as_percent_of_the_mean_size": 30.0, "mean_absolute_difference_in_changes_between_members_as_percent_of_their_mean_size": 15.6}, "RPBE against r²SCAN+rVV10": {"on_each_member's_sign": {"agree": 2, "disagree": 0}, "on_each_pair's_order": {"agree": 1, "disagree": 0}, "mean_difference": 0.53, "mean_absolute_difference_as_percent_of_the_mean_size": 151.4, "mean_absolute_difference_in_changes_between_members_as_percent_of_their_mean_size": 6.3}}}, {"quantity": "the saddle's energy from the gas, in eV", "methods_and_checks": ["Plane-wave PAW DFT on slabs in the DFT code, with no zero-point terms. A learned potential proposed the structures, r²SCAN+rVV10 converged them, and any other method is a single point on those. This sort of step missed our check against measurements. Against 3 measured activation energies of hydrides' and HCl's sticking on Si(001) and Ge(001), with zero-point terms added and the lowest of our mechanisms for each, r²SCAN+rVV10 was off by 0.33 eV on average (98% of their mean size), and too low in each. On the same structures the error was 0.26 eV (77%) in HSE06-D3(BJ), 0.21 eV (62%) in rev-vdW-DF2, 0.19 eV (57%) in RPBE. An apparent activation energy of sticking is only a rough measure of the saddle's energy from the gas. RPBE has no dispersion term, so can put a state that dispersion binds, as it does a large adsorbed molecule, far too high. The methods' agreement is therefore also counted without it."], "members": [{"member": "Ge, at an adatom and the nearest rest atom (bare Ge and bare Ge)", "note": "Its reaction energy is for the product in which Si(SiH₃)₃ goes to the Ge rest atom and SiH₃ to the Ge adatom, and its other values are for a path on which Si(SiH₃)₃ goes to the Ge adatom and SiH₃ to the Ge rest atom.", "r²SCAN+rVV10": -0.06, "HSE06-D3(BJ)": -0.32, "rev-vdW-DF2": 0.08, "RPBE": 1.05}, {"member": "Si, at an adatom and the nearest rest atom (bare Si and bare Si)", "note": "Its reaction energy is for the product in which Si(SiH₃)₃ goes to the Si rest atom and SiH₃ to the Si adatom, and its other values are for a path on which Si(SiH₃)₃ goes to the Si adatom and SiH₃ to the Si rest atom.", "r²SCAN+rVV10": -0.39, "HSE06-D3(BJ)": -0.74, "rev-vdW-DF2": -0.37, "RPBE": 0.71}], "agreement": {"margin": 0.03, "all methods but RPBE": {"on_each_member's_sign": {"agree": 1, "disagree": 1}, "on_each_pair's_order": {"agree": 1, "disagree": 0}}, "all methods": {"on_each_member's_sign": {"agree": 0, "disagree": 2}, "on_each_pair's_order": {"agree": 1, "disagree": 0}}, "HSE06-D3(BJ) against r²SCAN+rVV10": {"on_each_member's_sign": {"agree": 2, "disagree": 0}, "on_each_pair's_order": {"agree": 1, "disagree": 0}, "mean_difference": -0.305, "mean_absolute_difference_as_percent_of_the_mean_size": 135.6, "mean_absolute_difference_in_changes_between_members_as_percent_of_their_mean_size": 27.3}, "rev-vdW-DF2 against r²SCAN+rVV10": {"on_each_member's_sign": {"agree": 1, "disagree": 1}, "on_each_pair's_order": {"agree": 1, "disagree": 0}, "mean_difference": 0.08, "mean_absolute_difference_as_percent_of_the_mean_size": 35.6, "mean_absolute_difference_in_changes_between_members_as_percent_of_their_mean_size": 36.4}, "RPBE against r²SCAN+rVV10": {"on_each_member's_sign": {"agree": 0, "disagree": 2}, "on_each_pair's_order": {"agree": 1, "disagree": 0}, "mean_difference": 1.1, "mean_absolute_difference_as_percent_of_the_mean_size": 491.1, "mean_absolute_difference_in_changes_between_members_as_percent_of_their_mean_size": 3.0}}}, {"quantity": "the adsorption energy, in eV", "methods_and_checks": ["Plane-wave PAW DFT on slabs in the DFT code, with no zero-point terms. A learned potential proposed the structures, r²SCAN+rVV10 converged them, and any other method is a single point on those. This sort of step missed our check against measurements. Against 3 measured activation energies of hydrides' and HCl's sticking on Si(001) and Ge(001), with zero-point terms added and the lowest of our mechanisms for each, r²SCAN+rVV10 was off by 0.33 eV on average (98% of their mean size), and too low in each. On the same structures the error was 0.26 eV (77%) in HSE06-D3(BJ), 0.21 eV (62%) in rev-vdW-DF2, 0.19 eV (57%) in RPBE. An apparent activation energy of sticking is only a rough measure of the saddle's energy from the gas. RPBE has no dispersion term, so can put a state that dispersion binds, as it does a large adsorbed molecule, far too high. The methods' agreement is therefore also counted without it."], "members": [{"member": "Ge, at an adatom and the nearest rest atom (bare Ge and bare Ge)", "note": "Its reaction energy is for the product in which Si(SiH₃)₃ goes to the Ge rest atom and SiH₃ to the Ge adatom, and its other values are for a path on which Si(SiH₃)₃ goes to the Ge adatom and SiH₃ to the Ge rest atom.", "r²SCAN+rVV10": -0.57, "HSE06-D3(BJ)": -0.89, "rev-vdW-DF2": -0.56, "RPBE": 0.38}, {"member": "Si, at an adatom and the nearest rest atom (bare Si and bare Si)", "note": "Its reaction energy is for the product in which Si(SiH₃)₃ goes to the Si rest atom and SiH₃ to the Si adatom, and its other values are for a path on which Si(SiH₃)₃ goes to the Si adatom and SiH₃ to the Si rest atom.", "r²SCAN+rVV10": -0.58, "HSE06-D3(BJ)": -0.91, "rev-vdW-DF2": -0.64, "RPBE": 0.35}], "agreement": {"margin": 0.03, "all methods but RPBE": {"on_each_member's_sign": {"agree": 2, "disagree": 0}, "on_each_pair's_order": {"agree": 0, "disagree": 0, "too_close_to_tell": 1}}, "all methods": {"on_each_member's_sign": {"agree": 0, "disagree": 2}, "on_each_pair's_order": {"agree": 0, "disagree": 0, "too_close_to_tell": 1}}, "HSE06-D3(BJ) against r²SCAN+rVV10": {"on_each_member's_sign": {"agree": 2, "disagree": 0}, "on_each_pair's_order": {"agree": 0, "disagree": 0, "too_close_to_tell": 1}, "mean_difference": -0.325, "mean_absolute_difference_as_percent_of_the_mean_size": 56.5, "mean_absolute_difference_in_changes_between_members_as_percent_of_their_mean_size": null}, "rev-vdW-DF2 against r²SCAN+rVV10": {"on_each_member's_sign": {"agree": 2, "disagree": 0}, "on_each_pair's_order": {"agree": 0, "disagree": 0, "too_close_to_tell": 1}, "mean_difference": -0.025, "mean_absolute_difference_as_percent_of_the_mean_size": 6.1, "mean_absolute_difference_in_changes_between_members_as_percent_of_their_mean_size": null}, "RPBE against r²SCAN+rVV10": {"on_each_member's_sign": {"agree": 0, "disagree": 2}, "on_each_pair's_order": {"agree": 0, "disagree": 0, "too_close_to_tell": 1}, "mean_difference": 0.94, "mean_absolute_difference_as_percent_of_the_mean_size": 163.5, "mean_absolute_difference_in_changes_between_members_as_percent_of_their_mean_size": null}}}, {"quantity": "the reaction energy, in eV", "methods_and_checks": ["Plane-wave PAW DFT on slabs in the DFT code, with no zero-point terms. A learned potential proposed the structures, r²SCAN+rVV10 converged them, and any other method is a single point on those. This sort of step missed our check against measurements. Against 3 measured activation energies of hydrides' and HCl's sticking on Si(001) and Ge(001), with zero-point terms added and the lowest of our mechanisms for each, r²SCAN+rVV10 was off by 0.33 eV on average (98% of their mean size), and too low in each. On the same structures the error was 0.26 eV (77%) in HSE06-D3(BJ), 0.21 eV (62%) in rev-vdW-DF2, 0.19 eV (57%) in RPBE. An apparent activation energy of sticking is only a rough measure of the saddle's energy from the gas. RPBE has no dispersion term, so can put a state that dispersion binds, as it does a large adsorbed molecule, far too high. The methods' agreement is therefore also counted without it."], "members": [{"member": "Ge, at an adatom and the nearest rest atom (bare Ge and bare Ge)", "note": "In RPBE another of its products lies lower. Its reaction energy is for the product in which Si(SiH₃)₃ goes to the Ge rest atom and SiH₃ to the Ge adatom, and its other values are for a path on which Si(SiH₃)₃ goes to the Ge adatom and SiH₃ to the Ge rest atom.", "r²SCAN+rVV10": -1.66, "HSE06-D3(BJ)": -2.14, "rev-vdW-DF2": -1.34, "RPBE": -0.17}, {"member": "Si, at an adatom and the nearest rest atom (bare Si and bare Si)", "note": "In RPBE another of its products lies lower. Its reaction energy is for the product in which Si(SiH₃)₃ goes to the Si rest atom and SiH₃ to the Si adatom, and its other values are for a path on which Si(SiH₃)₃ goes to the Si adatom and SiH₃ to the Si rest atom.", "r²SCAN+rVV10": -2.51, "HSE06-D3(BJ)": -3.03, "rev-vdW-DF2": -2.37, "RPBE": -1.08}], "agreement": {"margin": 0.03, "all methods but RPBE": {"on_each_member's_sign": {"agree": 2, "disagree": 0}, "on_each_pair's_order": {"agree": 1, "disagree": 0}}, "all methods": {"on_each_member's_sign": {"agree": 2, "disagree": 0}, "on_each_pair's_order": {"agree": 1, "disagree": 0}}, "HSE06-D3(BJ) against r²SCAN+rVV10": {"on_each_member's_sign": {"agree": 2, "disagree": 0}, "on_each_pair's_order": {"agree": 1, "disagree": 0}, "mean_difference": -0.5, "mean_absolute_difference_as_percent_of_the_mean_size": 24.0, "mean_absolute_difference_in_changes_between_members_as_percent_of_their_mean_size": 4.7}, "rev-vdW-DF2 against r²SCAN+rVV10": {"on_each_member's_sign": {"agree": 2, "disagree": 0}, "on_each_pair's_order": {"agree": 1, "disagree": 0}, "mean_difference": 0.23, "mean_absolute_difference_as_percent_of_the_mean_size": 11.0, "mean_absolute_difference_in_changes_between_members_as_percent_of_their_mean_size": 21.2}, "RPBE against r²SCAN+rVV10": {"on_each_member's_sign": {"agree": 2, "disagree": 0}, "on_each_pair's_order": {"agree": 1, "disagree": 0}, "mean_difference": 1.46, "mean_absolute_difference_as_percent_of_the_mean_size": 70.0, "mean_absolute_difference_in_changes_between_members_as_percent_of_their_mean_size": 7.1}}}]}